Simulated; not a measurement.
{"formula": "PdGe4", "space_group": "Ccce", "property": "plasma frequency and Fermi velocity", "method": {"name": "r²SCAN", "program": "The DFT code and BoltzTraP2 26.3.1", "known_error": "In our tests on 28 metals, its plasma frequencies missed the measured ones by 13% in the median and were mostly too high, most of all in the magnets Fe and FeSn, at 1.7 and 2.6 times the measured."}, "notes": ["BoltzTraP2 interpolated the bands from 1332 irreducible k-points. The sums over the Fermi surface are at 300 K, without spin–orbit coupling. The plasma frequency is Drude's, unscreened. All electrons are taken to have one mean free path λ, which isn't calculated. Correlations that make electrons heavier are left out."], "values": {"plasma_frequency_eV": 4.23, "rms_fermi_velocity_1e5_m_per_s": 6.62, "resistivity_times_mean_free_path_1e-16_ohm_m2": 19.7, "lowest_plasma_frequency_eV": 3.57, "highest_plasma_frequency_eV": 4.99, "resistivity_times_mean_free_path_along_best_axis_1e-16_ohm_m2": 15.3, "resistivity_times_mean_free_path_along_worst_axis_1e-16_ohm_m2": 26.3}, "structure": {"origin_choice": 2, "cell": {"a": 5.908, "b": 10.507, "c": 5.756}, "sites": [["Pd", "4a", 0, 0.25, 0.25], ["Ge", "16i", 0.1678, 0.1155, 0.5937]], "relaxed_in": "r²SCAN", "starting_structure": "a calculated one from the Alexandria database"}, "ground_state": {"method": "r²SCAN", "program": "dft", "energy_above_hull_meV_per_atom": 242, "magnetic_order": "none"}, "notes_on_the_results": {"notes": ["The plasma frequency is 4.99 eV along c, 4.01 along a and 3.57 along b, with a root mean square of 4.23. On their own k-mesh, these sums have 0.28 states per eV and atom at the Fermi level.", "The resistivity times λ is 15.3 × 10⁻¹⁶ Ω m² along c, 20.4 along a and 26.3 along b, with a harmonic mean of 19.7."]}, "run_times": {"this_property": ["r²SCAN single point with band energies, 7 runs (10 atoms, 256 k-points): from 9 s (bands at 207 k-points) to 50 s (bands at 1,332 k-points) on 16 vCPUs, summing to 2.7 min.", "BoltzTraP2, band interpolation and Boltzmann transport, 4 runs (10 atoms): from 8 s (6 bands, 84 irreducible k-points) to 18 s (8 bands, 1,332 irreducible k-points) on 4 vCPUs (AMD EPYC), summing to 48 s.", "Together these used 47 vCPU-minutes."]}}